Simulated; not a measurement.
{"formula": "NaAgPuI6", "space_group": "P312", "property": "magnetic ground state among collinear orders", "method": {"name": "r²SCAN+rVV10", "program": "dft", "known_error": "On compounds of Ce, Yb and the actinides in our tests, it told rightly whether a magnet has a net moment or is an antiferromagnet in 29 of 41, and gave moments to 30 of 43 that have no magnetic order."}, "notes": ["The moments are spins alone, and a site's is that within a sphere whose radius is about 0.4 of its atom's shortest bond.", "The values with spin–orbit coupling rest on a further run, with no atom moved and the spins started along c. All the others leave it out. A small change in an actinide's spin doesn't show that the coupling matters little.", "A partly filled 5f shell has several states in r²SCAN, and a calculation can end in one that is up to 0.1 eV per atom above the lowest, with another gap and another ranking of the magnetic orders.", "The moments on plutonium are the spins alone, without the orbital moment, which opposes the spin and is usually as large or larger. The real moments on plutonium, and their order, may be quite different, or they may vanish. With five 5f electrons plutonium's real moment is about 1 μB at most, and with six it is zero, so a larger spin here doesn't mean a larger real moment.", "r²SCAN puts the filled 5f levels of plutonium too high and the empty ones too low, so the real gap may be much wider than r²SCAN's, as it was by 1.5 to 2 eV in our tests of three dioxides.", "The ground state's band edges weren't searched for again with spin–orbit coupling, so its gap with that may be too wide. The ground state's two gaps alone don't show whether spin–orbit coupling has inverted the bands."], "caution": "Some of these results are doubtful; see the notes after them.", "values": {"magnetic_order": "antiferromagnetic", "kind_of_order_is_decided_in_this_method": true, "net_moment_μB_per_formula_unit": 0.0, "site_moments_μB": {"Pu": [4.36, -4.36], "I": [0.06, -0.06]}, "with_spin_orbit": {"sizes_of_spin_moments_μB": {"Pu": 4.14}}, "without_it_on_the_same_k_points": {"sizes_of_spin_moments_μB": {"Pu": 4.36}}, "list_of_orders": [{"order": "the ground state's order (spins opposed in none of the Pu–Pu pairs at 7.15 Å and 2/3 at 7.45 Å)", "energy_meV_per_magnetic_atom": -1.5}, {"order": "spins opposed in all of the Pu–Pu pairs at 7.15 Å and 2/3 at 7.45 Å", "energy_meV_per_magnetic_atom": -1.2}, {"order": "spins opposed in all of the Pu–Pu pairs at 7.15 Å and none at 7.45 Å", "energy_meV_per_magnetic_atom": -0.2}, {"order": "parallel spins", "energy_meV_per_magnetic_atom": 0}]}, "structure": {"cell": {"a": 7.452, "c": 7.149}, "sites": [["Na", "1a", 0, 0, 0], ["Ag", "1d", "1/3", "2/3", 0.5], ["Pu", "1f", "2/3", "1/3", 0.5], ["I", "6l", 0.3488, 0.0031, 0.2506]], "relaxed_in": "r²SCAN+rVV10", "starting_structure": "a calculated one from the Alexandria database"}, "ground_state": {"method": "r²SCAN+rVV10", "program": "dft", "energy_above_hull_meV_per_atom": 37}, "notes_on_the_results": {"notes": ["By their coarse meshes of k-points, the list's energies can be several meV off.", "Spins are parallel out to 7.15 Å, and opposed in 2/3 of the Pu–Pu pairs at 7.45 Å and in 2/3 at 10.33 Å. The spins form alternating (100) layers, 6.5 Å apart. With its spins parallel, the net moment is 4.00 μB per formula unit, which counts the spin outside the spheres too. The spins lie 7.1 Å or more apart and hardly couple, so they would be paramagnetic at all but the lowest temperatures.", "This is the lowest state found from six collinear starts. The list's distances and energies, per Pu, are from rougher runs with fewer k-points, on the structure relaxed from parallel spins. With the full k-points, and relaxed only where that promised a gain, this state lies 1.5 meV per Pu below parallel spins. Relaxing this order promised next to no gain, so its structure is the one to which the parallel start relaxed."]}}